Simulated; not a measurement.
{"formula": "Ba2SrSeO6", "space_group": "Fm-3m", "property": "point defect", "of": {"defect": "Sr on Ba's site"}, "method": {"name": "r²SCAN supercell at one k-point, searched from several starting structures in PBEsol, corrected for its size, and set against HSE06's band edges", "program": "VASP 6.6.1, with our DFT code for the band edges and the permittivity, and pydefect 0.10.1 for the correction"}, "notes": ["O₂ is taken as no richer than at 1000 K and 1 bar, and all else is at 0 K.", "An electron that might trap itself beside it wasn't sought. This Sr has its usual valence at a charge of 0, so at −2 the last electrons may be trapped on the host's atoms beside it. Only the nearest neighbours are listed, so longer bonds may be left out. HSE06 often makes so wide a gap too narrow, by a few tenths of an eV or, in the widest, by over 2 eV, so levels may lie further from one edge or both than is given, and one just inside the true gap may be missed. The edges' error also passes into the formation energies of charged states, and of those with a shallow or localised carrier.", "The remaining notes are on the crystal's structure and ground state.", "The gap in r²SCAN is typically 20 to 30% too narrow, by our tests."], "caution": "Some of these results are doubtful; see the notes after them.", "structure": {"cell": {"a": 8.379}, "sites": [["Ba", "8c", 0.25, 0.25, 0.25], ["Sr", "4a", 0, 0, 0], ["Se", "4b", 0.5, 0.5, 0.5], ["O", "24e", 0.2838, 0, 0]], "relaxed_in": "r²SCAN", "starting_structure": "a calculated one from the Materials Project"}, "values": {"host_band_gap_eV": 4.57, "stable_charges": [0], "further_charges_may_be_stable": true, "transition_levels": [], "formation_energy_with_fermi_level_at_valence_band_top_eV": {"0": 0.36}, "formation_energy_with_fermi_level_in_mid_gap_eV": 0.36, "growth_for_these_energies": {"favours_the_defect": "most", "chemical_potentials_from_elements_at_0_K_eV": {"Sr": -4.85, "Ba": -4.7}, "in_equilibrium_with": ["O₂ gas at 1000 K and 1 bar", "solid SrO from the Materials Project", "solid BaSeO₃ from the Materials Project"]}, "opposite_growth": {"chemical_potentials_from_elements_at_0_K_eV": {"Sr": -5.13, "Ba": -4.42}, "in_equilibrium_with": ["O₂ gas at 1000 K and 1 bar", "solid BaO from the Materials Project", "solid BaSeO₃ from the Materials Project"], "adds_to_formation_energy_eV": 0.56}}, "ground_state": {"method": "r²SCAN", "program": "our DFT code", "energy_above_hull_meV_per_atom": 0, "magnetic_order": "none"}, "notes_on_the_results": {"notes": ["Charges from +2 to −2 were calculated, in a supercell of 60 atoms whose images lie 10.3 Å apart. There, at one mean-value k-point, away from Γ, VASP relaxed 18 defect structures with PBEsol, and then, with r²SCAN, the best at each charge that the defect held. A relaxation stops, often at its first step in the second functional, once it is predicted to gain under 4 meV more in the first or 8 meV in the second, and that gain is counted. One that runs out of steps may have up to 50 meV left. The size correction (after Kumagai and Oba) uses a static permittivity of 16.8.", "Aligned by the mean electrostatic potential, HSE06's valence-band top lies 0.82 eV below r²SCAN's, and its conduction-band bottom 0.38 eV above r²SCAN's, whose gap is 3.37 eV with the supercell's settings. Unless it is said below, a deep level stays put while those edges move, so its depth changes by that edge's shift.", "At a charge of 0, it has 12 O at 2.91 to 2.97 Å, 4 Se at 3.60 Å and 4 Sr at 3.64 Å, where Ba had 12 O at 2.98 Å, 4 Sr at 3.63 Å and 4 Se at 3.63 Å. At a charge of −2, it has 10 O at 2.59 to 3.17 Å, 4 Se at 3.34 to 3.72 Å and 4 Sr at 3.59 to 3.79 Å, where Ba had 12 O at 2.98 Å, 4 Sr at 3.63 Å and 4 Se at 3.63 Å (of which 2 O are now 3.25 to 3.31 Å away). At a charge of +1 the defect has the localised hole. It is shared by two O, which close from 2.55 to 2.23 Å and hold 44% of its orbital each.", "At a charge of +2 it or the atoms near it can rearrange, but the best such structure that was found misses being stable by 0.28 eV where it comes nearest: it has 11 O at 2.66 to 3.07 Å, 4 Sr at 3.39 to 3.75 Å and 3 Se at 3.50 to 3.60 Å, where Ba had 12 O at 2.98 Å, 4 Sr at 3.63 Å and 4 Se at 3.63 Å (of which 1 Se is now 4.02 Å away and 1 O is now 3.30 Å away), and lies 0.3 Å off the site, and 2 O atoms have moved 0.7 Å towards the defect's site, and two O have formed a bond of 1.51 Å.", "The following capture's numbers are only for information, and aren't settled, since the energy of one of its two charges isn't. At a charge of −2 the defect can capture a hole from the valence-band top, which frees 3.67 eV. The atoms then move, by 2.7 amu^½ Å in mass-weighted distance, and give 1.10 eV to phonons, so the emission peaks at 2.57 eV. Of that relaxation, 0.32 eV is the correction for the cell's size, mostly for the ions' polarisation beyond it. The motion and its forces are only those within the cell. By the forces that set off that motion, the phonons' mean energy is 66 meV, and so the Huang–Rhys factor is 17. That makes the band 0.63 eV wide at half its height in the cold, and 0.68 eV at 300 K. The two states' parabolas cross 1.5 eV up, which is the classical barrier to capture without light. Any error in HSE06's gap passes into these energies. This capture is at the level (−1/−2), 3.67 eV above the valence-band top and 0.90 eV below the conduction-band bottom. That isn't among the levels above, since the state at a charge of −1 misses being stable by 0.22 eV where it comes nearest. In that state, with one unpaired electron and 92% of the atoms' spin on one Se and six O, it has 12 O at 2.71 to 3.18 Å, 4 Se at 3.44 to 3.67 Å and 4 Sr at 3.61 to 3.73 Å, where Ba had 12 O at 2.98 Å, 4 Sr at 3.63 Å and 4 Se at 3.63 Å.", "At a charge of −2, but for the move of the conduction-band bottom to HSE06's, electrons are bound hardly more deeply than in the perfect crystal, if at all, and may lie on the host. So that charge isn't counted. A hole traps itself beside it by 0.58 eV, and in the perfect crystal by 0.49 eV, so the defect hardly binds it, and the energy and levels at a charge of +1 aren't counted. Whether a charge more negative than 0 is stable isn't known, since that turns on an energy that this method can't give.", "These numbers aren't settled, and are only for information. With the Fermi level at the valence-band top, the formation energy came out at 0.06 eV at a charge of +2, −0.23 eV at +1, 4.46 eV at −1 and 8.13 eV at −2. A localised carrier's energy is from an orbital of the distorted cell without it, and moves with its band edge from r²SCAN to HSE06. Counted from the valence-band top, the runs put the level (+1/0) at 0.58 eV and the level (0/−2) at 3.89 eV."], "on_the_method": {"known_error": "This sort of defect wasn't checked systematically, but donors' levels deeper than 0.1 eV were 0.4 eV from measured ones on average, and anion vacancies' 0.6 eV; formation energies were 0.5 eV off for Schottky and Frenkel pairs, nearly all in halides, and a like calculation of neutral oxygen vacancies was 0.8 eV off."}}, "run_times": {"this_property": ["Our DFT code, r²SCAN single point (10 atoms, 4×4×4 k-mesh): 4 s on 4 vCPUs (AMD EPYC 9R45).", "Our DFT code, HSE06 single point with band energies (10 atoms, 4×4×4 k-mesh, bands at 1 k-point): 20 s on 16 vCPUs (Intel Xeon).", "Our DFT code, r²SCAN single point with band energies (10 atoms, 5×5×5 k-mesh, bands at 4 k-points): 9 s on 4 vCPUs (Intel Xeon).", "Our DFT code, r²SCAN DFPT Γ-point phonons, permittivity and Born charges with their ground state (10 atoms, 4×4×4 k-mesh, further k-points of its own for the field's response): 54 s on 4 vCPUs (Intel Xeon Platinum 8488C).", "pydefect, finite-size charge corrections, 25 runs: 1 to 3 s each on 4 vCPUs (AMD EPYC), summing to 45 s.", "Its runs, timed or not, include those on the perfect crystal, and any on an element, but not those behind its hull of competing phases."]}}